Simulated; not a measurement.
{"step": "CH2NN* → CH2* + N2*", "face": "Pt(111)", "about": "Part of a network of reactions for the thermal atomic layer deposition of Pt on itself. The slab was cut from the crystal at rev-vdW-DF2's lattice (a = 3.954 Å), and is 6.8 Å thick, with its lowest 50% of atoms held. In rev-vdW-DF2's tests of this slab with Cl, CO and an adatom, a finer k-mesh than the energies' moved an energy of adsorption by up to 0.02 eV (1.5%), a wider cell (where the site was the same) by 0.03 eV (1.7%), and more held layers by 0.04 eV (2.7%), where the percentages are of those energies' mean size.", "method": "Plane-wave PAW DFT in our DFT code. rev-vdW-DF2 made the structures and vibrations, from starts that learned potentials proposed, and r²SCAN+rVV10, optB88-vdW and RPBE are single points on those structures. optB88-vdW is close kin to rev-vdW-DF2, so their agreement shows little, and RPBE has no dispersion, so it binds large fragments too weakly. A star marks what is adsorbed. Each fragment is alone in its cell on a clean face, where a film that grows is crowded and rough. Energies are electronic, with no zero-point energy unless they say so. The slab is Pt76, with its lowest 38 atoms held, in a cell of 1.29 nm² by 22.5 Å, with a dipole correction. Its k-mesh is 2×2 shifted for structures and 3×3 shifted for energies, which are extrapolated from a Gaussian smearing of 0.2 eV. Each energy had a search for lower electronic states. rev-vdW-DF2's also tested for a magnet, and the other methods have spin only where it found one. Wavenumbers are with the slab held still, so by the reduced mass the stretch of a bond to one of its atoms is too low, by up to about half where that atom is much the lighter. Reactants and products are each at their lowest found, and apart, from runs that aren't among those timed here. Atoms count as bonded within 1.22 times the sum of their covalent radii plus 0.1 Å, and hollows of different stacking aren't told apart.", "search": "The learned potential PET-MAD began 18 scans and 40 guesses with the bonds half made, and refined the lowest, which it also tried at 24 other places. Another learned potential climbed from 32 copies of the lowest tops. DFT tried 2 of the lowest paths, and a lower one may exist. Moves between sites and conformers are taken to be faster than the step. One calculator jumped between all these structures, which is the likely cause of any warning on its trajectory's energy.", "known_errors": ["Against 15 barriers of small molecules on Ru, Rh, Ir and NiAl, derived from measurements (three are those of functionals that match molecular beams, one of them RPBE), the mean absolute error was 0.41 eV (46% of the mean size) in rev-vdW-DF2, 0.50 (55%) in r²SCAN+rVV10, 0.35 (39%) in optB88-vdW and 0.16 (18%) in RPBE. On average rev-vdW-DF2 put the 7 from the gas 0.56 eV (77%) too low, the 5 splittings on the surface 0.29 eV (31%) too low and the 3 recombinations 0.28 eV (22%) too high. In rev-vdW-DF2, 29 differences between them of over 0.2 eV (0.87 on average) were 58% off, and 86% had the right sign. So rev-vdW-DF2 missed our pass mark (0.2 eV and 25%, with differences under 50% off and 85% right in sign). RPBE met it. Trends between faces are barely tested. No measured case had a halogen, a precursor or a large ligand, or was on Mo or a silicide.", "A random 162 steps were searched again on PET-MAD alone, about three times as hard and from another seed. In rev-vdW-DF2 its top was over 0.1 eV lower (about 14% of a typical barrier) in 24, and that much higher in 11. Only 10 of the lower ones were converged saddles that lead to the products, and those were at most 0.5 eV lower.", "As a test of the program alone, VASP made r²SCAN+rVV10 single points on the same structures for 1099 steps of smaller fragments without spin. Its barriers differed from our DFT code's by a mean 0.004 eV (0.6% of their mean size), and by at most 0.03."], "outcome": "The top is a saddle that was converged on DFT's forces, with a negative curvature along its mode. DFT relaxations from its two sides gave the structures before and after it. Those could stop at 0.05 eV/Å, so either may be a shelf and no true minimum.", "top_above_the_reactants_eV": {"rev-vdW-DF2": 0.44, "r²SCAN+rVV10": 0.42, "optB88-vdW": 0.39, "RPBE": 0.4, "range": "0.05 eV, 12% of their mean size (0.05 eV without RPBE)"}, "reaction_energy_eV": {"rev-vdW-DF2": -0.86, "r²SCAN+rVV10": -1.0, "optB88-vdW": -0.85, "RPBE": -0.95, "range": "0.15 eV, 16% of their mean size (0.15 eV without RPBE)", "signs": "agree"}, "rates": {"about": "By transition-state theory, at kT/h over the highest in free energy of the top and the two sides, with no tunnelling, diffusion or count of equivalent paths. Where two fragments meet, a constant is per site, and is to be multiplied by both coverages. The adsorbate's atoms vibrate harmonically on a rigid slab, with imaginary modes and those under 50 cm⁻¹ raised to that, which understates the entropy of what is loosely bound.", "°C": [200, 300, 400], "forward": {"rev-vdW-DF2_zero_point_change_to_the_top_eV": -0.08, "rev-vdW-DF2_prefactor_over_the_top_at_300_°C_per_s": "2.4e+13", "log10_rate_constant_per_s": {"rev-vdW-DF2": [9.4, 10.2, 10.8], "r²SCAN+rVV10": [9.6, 10.3, 10.8], "optB88-vdW": [9.9, 10.6, 11.1], "RPBE": [9.8, 10.5, 11.0], "range": [0.5, 0.4, 0.3], "range_without_RPBE": [0.5, 0.4, 0.3]}}, "backward": {"rev-vdW-DF2_zero_point_change_to_the_top_eV": -0.02, "rev-vdW-DF2_prefactor_over_the_top_at_300_°C_per_s": "4.1e+12", "log10_rate_constant_per_s": {"rev-vdW-DF2": [-1.0, 1.4, 3.1], "r²SCAN+rVV10": [-2.4, 0.2, 2.1], "optB88-vdW": [-0.5, 1.8, 3.4], "RPBE": [-1.6, 0.9, 2.7], "range": [1.9, 1.6, 1.3], "range_without_RPBE": [1.9, 1.6, 1.3]}}}, "in_rev-vdW-DF2": {"apart": {"CH2NN*": "C to 1 Pt; N to 1 Pt", "CH2*": "C to 2 Pt", "N2*": "N to 1 Pt"}, "along_the_path": {"before": {"eV_against_the_top_on_the_structures_mesh": -0.43, "parting_C1–N4_Å": 1.45, "bonded": "C to 1 Pt; N to 1 Pt"}, "top": {"eV_against_the_top_on_the_structures_mesh": 0.0, "parting_C1–N4_Å": 2.02, "bonded": "C to 1 Pt; N to 1 Pt"}, "after": {"eV_against_the_top_on_the_structures_mesh": -1.26, "parting_C1–N4_Å": 4.53, "bonded": "C to 2 Pt; N to 1 Pt"}}, "at_the_top": {"bonds_to_the_slab_Å": {"C1–Pt(s)": [1.93], "N5–Pt(s)": [2.07]}, "own_bonds_Å": {"C1–H2": 1.1, "C1–H3": 1.1, "N4–N5": 1.14}, "bader_charge_e": -0.04, "bader_charges_e": {"C1": -0.03, "H2": 0.09, "H3": 0.09, "N4": -0.06, "N5": -0.13}, "work_function_eV": {"clean": 5.95, "with_it": 5.5}, "d_band_centre_of_the_bonded_atoms_when_clean_eV": -2.18, "largest_move_of_a_slab_atom_Å": 0.19, "wavenumbers_cm-1": "336i 83 104 137 242 262 377 603 673 813 953 1320 1952 2984 3091", "structure_Å": "C1 0.00 0.00 2.11; H2 0.29 -0.90 2.66; H3 -0.74 0.63 2.61; N4 1.54 1.08 2.87; N5 2.26 1.62 2.18; Pt(s) 0.16 0.05 0.19; Pt(s) 2.42 1.74 0.12"}}, "run_times": ["a search for a fragment's poses with the learned potential PET-MAD (81 atoms): 677 s on 16 vCPUs (Intel Xeon).", "a search for a step's saddles with the learned potential PET-MAD (81 atoms): 1,158 s on 16 vCPUs (Intel Xeon).", "rev-vdW-DF2 search for a saddle and its ends in our DFT code, with the learned potential PET-MAD choosing the steps (81 atoms): 834 s on 16 vCPUs (AMD EPYC).", "rev-vdW-DF2 relaxation of a slab in our DFT code (76 atoms): 85 s on 16 vCPUs (Intel Xeon).", "rev-vdW-DF2 single point on a slab in our DFT code, with a search for lower electronic states, 3 runs (76 to 81 atoms): 46 to 829 s each on 16 vCPUs (AMD EPYC, Intel Xeon).", "r²SCAN+rVV10 single point on a slab in our DFT code, with a search for lower electronic states, 2 runs (76 to 81 atoms): 208 to 299 s each on 16 vCPUs (AMD EPYC, Intel Xeon).", "optB88-vdW single point on a slab in our DFT code, with a search for lower electronic states, 2 runs (76 to 81 atoms): 71 to 98 s each on 16 vCPUs (AMD EPYC).", "RPBE single point on a slab in our DFT code, with a search for lower electronic states, 2 runs (76 to 81 atoms): 78 to 109 s each on 16 vCPUs (AMD EPYC, Intel Xeon).", "searches for saddles and their ends with a learned potential, and not DFT (81 atoms): 34 s on one shared H100.", "rev-vdW-DF2 force constants of an adsorbate by finite differences in our DFT code (81 atoms): 1,204 s on 16 vCPUs (Intel Xeon)."]}